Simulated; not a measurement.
{"formula": "Ba2TaN3", "space_group": "C2/c", "property": "surface energy and band edges", "of": {"face": "(0 2 1)", "termination": "half a plane of N, with half a plane of N at 1.41 Å and Ba at 1.53 Å beneath it as cut"}, "method": {"name": "r²SCAN on a slab", "program": "dft"}, "notes": ["The cut isn't flat, but goes round some atoms.", "The slab is bare and stoichiometric. A learned potential (PET-OMat) chose its cut and starting positions, from which r²SCAN relaxed it.", "The values leave out spin–orbit coupling.", "The remaining notes are on the crystal's structure and ground state.", "One of its competing phases is an azide, and r²SCAN makes azides too stable beside N₂. So an azide can seem stable though the real one would release energy by giving off N₂.", "The gap in r²SCAN is typically 20 to 30% too narrow, by our tests."], "caution": "Some of these results are doubtful; see the notes after them.", "values": {"surface_energy_J_per_m2": null, "ionisation_energy_eV": null, "electron_affinity_eV": null}, "structure": {"cell": {"a": 6.171, "b": 11.853, "c": 13.303, "beta": 91.19}, "sites": [["Ba", "8f", 0.2435, 0.1141, 0.4238], ["Ba", "8f", 0.2495, 0.1977, 0.859], ["Ta", "8f", 0.2403, 0.4972, 0.3336], ["N", "4e", 0, 0.0072, 0.25], ["N", "4e", 0, 0.5599, 0.25], ["N", "8f", 0.1911, 0.3428, 0.3713], ["N", "8f", 0.2255, 0.0903, 0.0503]], "relaxed_in": "r²SCAN", "starting_structure": "a calculated one from the Materials Project", "slab": {"atoms": 48, "thickness_A": 10.8, "surface_cell": {"a": 6.17, "b": 14.83, "gamma": 100.9}}}, "ground_state": {"method": "r²SCAN", "program": "dft", "energy_above_hull_meV_per_atom": 0, "magnetic_order": "none"}, "notes_on_the_results": {"notes": ["More than 3.5 Å below the face, neighbouring atoms move 0.5 Å against each other as the slab relaxes, so it may no longer be a piece of this crystal. So its figures are unreliable, and none is given as a value.", "The cut breaks 17.8 Ba–N (2.79 to 3.30 Å) bonds per nm², besides 4.5 Ba–N (3.56 Å) contacts, for the two new faces together."], "on_the_method": {"known_error": "None applies, since it gives no value."}}, "run_times": {"this_property": ["The learned potential PET-OMat, first guess at the structure, which DFT may not use (24 atoms): 15 s on 4 vCPUs (AMD EPYC).", "The learned potential PET-OMat, screening and relaxations of candidate slabs, 3 runs (at most 128 atoms): from 37 s (1 face) to 8.4 min (16 faces) on 16 vCPUs, summing to 11 min.", "r²SCAN relaxation in a fixed cell, 5 runs (cell with vacuum): from 13 s (24 atoms, 9 k-points, 5 steps) to 51 s (48 atoms, 6 k-points, 8 steps) on 16 vCPUs (AMD EPYC), summing to 2.8 min.", "r²SCAN single point, 6 runs: from 10 s (24 atoms, 12 k-points, cell with vacuum) to 44 s (72 atoms, 8 k-points, cell with vacuum) on 16 vCPUs (AMD EPYC), summing to 2.4 min.", "r²SCAN single point, 4 runs: from 17 s (24 atoms, 4 k-points, cell with vacuum) to 33 s (48 atoms, 2 k-points, cell with vacuum) on 4 vCPUs (AMD EPYC), summing to 1.8 min.", "r²SCAN single point with band energies, 2 runs (cell with vacuum): 44 s (48 atoms, 12 k-points, bands at 20 k-points) and 71 s (72 atoms, 8 k-points, bands at 17 k-points) on 16 vCPUs (AMD EPYC).", "r²SCAN single point with band energies (24 atoms, 24 k-points, bands at 1 k-point): 22 s on 4 vCPUs (AMD EPYC).", "HSE06 single point with band energies (24 atoms, 24 k-points, bands at 3 k-points): 28 s on 32 vCPUs (AMD EPYC).", "HSE06 single point, 2 runs (cell with vacuum): 3.7 min (24 atoms, 4 k-points) and 6.2 min (48 atoms, 2 k-points) on 16 vCPUs (AMD EPYC).", "Together these used 8.0 vCPU-hours.", "These runs were for 3 cuts of its faces together."]}}